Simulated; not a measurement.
{"fragment": "I", "formula": "I", "covered_by": "Si*, 21 in the cell, or 15.4 a nm²", "face": "C54-TiSi₂(111)", "about": "Part of a network of reactions for the thermal atomic layer deposition of TiSi2 on itself. The slab was cut from the crystal at rev-vdW-DF2's lattice (a = 4.805, b = 8.267, c = 8.541 Å), and is 6.9 Å thick, with its lowest 42% of atoms held and Si outermost. In rev-vdW-DF2 it had the lowest surface energy of 26 endings of 9 low-index faces that aren't polar, each in its smallest cell, at chemical potentials midway between those of the film's equilibria with its two neighbouring solids. In rev-vdW-DF2's tests of this slab with Cl, CO and an adatom, a finer k-mesh than the energies' moved an energy of adsorption by up to 0.01 eV (1.1%), a wider cell (where the site was the same) by 0.006 eV (0.5%), and more held layers by 0.04 eV (3.5%), where the percentages are of those energies' mean size. The film is taken to be this form of the crystal, though it may grow in another, or be amorphous.", "method": "Plane-wave PAW DFT in our DFT code. rev-vdW-DF2 made the structures and vibrations, from starts that learned potentials proposed, and r²SCAN+rVV10, optB88-vdW and RPBE are single points on those structures. optB88-vdW is close kin to rev-vdW-DF2, so their agreement shows little. RPBE has no dispersion, so it binds large fragments too weakly, to the slab and to each other. A star marks what is adsorbed. Energies are electronic, with no zero-point energy unless they say so. PET-MAD ran with D3 dispersion. The slab is Ti24Si48, with its lowest 30 atoms held, in a cell of 1.36 nm² by 25 Å, with a dipole correction. Its k-mesh is 2×2 shifted for structures and 3×3 for energies, which are extrapolated from a Gaussian smearing of 0.2 eV. Each energy had a search for lower electronic states. rev-vdW-DF2's also tested for a magnet, and the other methods have spin only where it found one. In a bond or a structure the slab's atoms are marked (s) and the layer's (l), and z is from the slab's highest atom under the layer alone. Atoms count as bonded within 1.22 times the sum of their covalent radii plus 0.1 Å, and hollows of different stacking aren't told apart. Wavenumbers are with the slab held still, so by the reduced mass the stretch of a bond to one of its atoms is too low, by up to about half where that atom is much the lighter. The layer is held still too, so the stretch of a heavy atom's bond to one of its light atoms can be several times too low. The layer serves as the surface. Its atoms stay near their places in the lowest arrangement found in which all touch the slab, and none of the slab's moves by over about 1.8 Å. Each energy is taken against that layer alone. Whatever the equation names is added to the whole layer. Whether such a layer would form, or last at a process's temperature, isn't tested here.", "the_layer_alone_in_rev-vdW-DF2": {"copies_by_their_bonds": {"Si to 2 Si and 1 Ti": 6, "Si to 4 Si and 2 Ti": 5, "Si to 1 Si": 3, "Si to 2 Si": 2, "Si to 1 Si and 1 Ti": 2, "no bond to the slab": 1, "Si to 3 Si and 2 Ti": 1, "Si to 3 Si and 1 Ti": 1}, "contacts_of_bonding_length_between_copies": {"Si–Si": 29}, "it_rebuilds_the_face": "It moves atoms of the slab by up to about 1.3 Å."}, "known_errors": ["Against 9 binding energies of H, O and small molecules on Ru, Rh and Ir, derived from measurements, the mean absolute error was 0.33 eV (29% of the mean size) in rev-vdW-DF2, 0.49 (43%) in r²SCAN+rVV10, 0.33 (29%) in optB88-vdW and 0.29 (25%) in RPBE. In rev-vdW-DF2, all of them were too strong. RPBE's error is mostly that of NH₃ and two alkanes, which it binds too weakly or not at all. In rev-vdW-DF2, 7 differences between them of over 0.2 eV (0.61 on average) were 25% off, and 100% had the right sign. So rev-vdW-DF2 missed our pass mark (0.2 eV and 25%, with differences under 50% off and 85% right in sign). Trends between faces are barely tested. No measured case had a halogen, a precursor or a large ligand, or was on Mo or a compound.", "That check is of clean faces. Among spectators only two values were checked, water's binding among O on Ru and CO's barrier to burning among O on Rh (with 0.44 of a layer, against the measured 0.5), and the mean absolute error was 0.18 eV (20% of the mean size) in rev-vdW-DF2, 0.33 (37%) in r²SCAN+rVV10, 0.18 (21%) in optB88-vdW and 0.27 (30%) in RPBE. These are too few for a pass.", "A lower arrangement may exist. A fragment that is no step's reactant has seldom had such a start.", "Of 161 random states and tops on covered faces, a search twice as long from another seed found one lower by over 0.1 eV for 29 (18%), by 1.12 eV at most, and only a higher one for 25. It found one for 1 of the 2 that had none.", "In 14 random cases with no spin in the narrower cells, VASP's r²SCAN+rVV10 gave the saddles' heights over their two ends within 0.008 eV of this program's on average (1.0% of their mean size), and 0.04 eV at worst."], "search": "The learned potential PET-MAD relaxed 32 starts. Another learned potential relaxed the lowest again, with more starts. DFT relaxed 4 of the proposed structures.", "reaction": "I(g) → I*", "its_energy_eV": {"covered": {"rev-vdW-DF2": -2.84, "r²SCAN+rVV10": -2.92, "optB88-vdW": -2.84, "RPBE": -2.4, "range": "0.52 eV, 19% of their mean size (0.08 eV without RPBE)", "signs": "agree"}, "clean": {"rev-vdW-DF2": -2.46, "r²SCAN+rVV10": -2.45, "optB88-vdW": -2.44, "RPBE": -1.97}}, "rise_from_the_clean_face_eV": {"rev-vdW-DF2": -0.38, "r²SCAN+rVV10": -0.47, "optB88-vdW": -0.4, "RPBE": -0.43, "range": "0.09 eV, 21% of their mean size (0.09 eV without RPBE)", "signs": "agree"}, "in_rev-vdW-DF2": {"bonded": "I to 1 Si", "bonded_on_the_clean_face": "I to 1 Si and 1 Ti", "bonds_to_the_slab_Å": {"I1–Si(l)": [2.48]}, "bader_charge_e": -0.47, "work_function_eV": {"the_layer_alone": 4.68, "with_it": 4.85}, "structure_Å": "I1 0.00 0.00 4.12; Si(l) -0.32 -1.09 1.91"}, "doubts": ["Some of these results are doubtful; see the notes after them."], "notes_on_the_results": {"doubts": ["I* moves distant atoms of the slab or the layer by up to 0.5 Å, so its energy may include a change of the face itself.", "The layer itself may not last. In rev-vdW-DF2 a structure of it in which a copy rose out of contact with the slab lay 0.75 eV lower, and was set aside."]}, "run_times": ["a search for a fragment's layers with the learned potential PET-MAD (102 atoms): 2,171 s on 16 vCPUs (AMD EPYC).", "anneals by molecular dynamics, and relaxations with a learned potential, and not DFT (93 atoms): 103 s on one shared H100.", "relaxations with a learned potential, and not DFT, 2 runs (93 to 94 atoms): 2 to 5 s each on one shared H100.", "rev-vdW-DF2 relaxation of a slab in our DFT code, 12 runs (93 to 94 atoms): 78 to 339 s each on 16 vCPUs (AMD EPYC, Intel Xeon).", "rev-vdW-DF2 single point on a slab in our DFT code, with a search for lower electronic states, 4 runs (93 to 94 atoms): 24 to 782 s each on 16 vCPUs (AMD EPYC, Intel Xeon).", "a search for a fragment's poses with the learned potential PET-MAD (94 atoms): 131 s on 16 vCPUs (Intel Xeon).", "r²SCAN+rVV10 single point on a slab in our DFT code, with a search for lower electronic states, 2 runs (93 to 94 atoms): 128 to 169 s each on 16 vCPUs (AMD EPYC).", "optB88-vdW single point on a slab in our DFT code, with a search for lower electronic states, 2 runs (93 to 94 atoms): 73 to 94 s each on 16 vCPUs (Intel Xeon).", "RPBE single point on a slab in our DFT code, with a search for lower electronic states, 2 runs (93 to 94 atoms): 37 to 68 s each on 16 vCPUs (AMD EPYC, Intel Xeon).", "rev-vdW-DF2 force constants of an adsorbate by finite differences in our DFT code (94 atoms): 77 s on 16 vCPUs (AMD EPYC)."]}